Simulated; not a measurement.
{"series": "Guests making the same hops into vacancies of amorphous WSi₂, in which only the guest changes", "guest": "Hf", "host": "amorphous WSi₂", "what": "One Hf atom on a site of W, hopping into a vacancy of that site's element beside it. A real glass needn't diffuse by vacancies, which can close up, above all when it's warm.", "method": "Plane-wave PAW DFT in our DFT code, in neutral cells at the host's own lattice, with a Gaussian smearing of 0.1 eV and no vibrational terms. r²SCAN relaxed the atoms to about 0.025 eV/Å, and ran climbing-image elastic bands to 0.06, at the one k-point (¼, ¼, ¼) and without the program's default test that a top has only one unstable direction. Its energies are single points with a search for lower electronic states, on a shifted 2×2×2 mesh, with a smooth cutoff centred on 510 eV, and are extrapolated to no smearing. PBEsol and RPBE have the same structures, scaled to the host's volume in that functional, with no relaxation or search of their own, so a very low barrier can come out negative. They start from r²SCAN's state, or for a foreign guest from V to Ni afresh, with a moment on it.", "search": "The learned potential PET-MAD-S 1.6 tried 24 random vacancies, each with up to three of its nearest like atoms. 23 stayed open at both ends of a hop with a barrier, and each took its easiest such hop. r²SCAN ran 12 of them for the host's own atom, and these are among those that it confirmed. So they aren't a fair sample of all its sites, and probably favour that atom over a guest. A guest starts from that atom's band. The potential also relaxed three bowed paths for it, and r²SCAN ran the lowest that went another way, if that was about as low. Other neighbours' hops, and the vacancy's way back round the guest, weren't tried.", "definitions": "The substitution energy is that of exchanging a host atom for the guest, with both elements as reservoirs. It and the binding count from any lower state to which the host relaxed once its atom was put back (host_settled_by_eV). A vacancy's formation energy is against its own element too. The binding is positive where the guest makes the vacancy cheaper to form. The barrier is the path's top over its start. The activation over the host's own atom is the guest's barrier, less that atom's on the same hop and less the binding. An element's reference is its crystal, relaxed in each functional: hexagonal close-packed Hf; body-centred cubic W. A rate is (kT/h) exp(−barrier/kT), with that prefactor assumed, for a guest that is already at the start. It ignores the hop back, and so is no rate of diffusion. Neighbours lie within 0.45 Å of the sum of the two covalent radii. Charges and volumes are Bader's, and are null where the program warned of unstable basins at or beside the guest, and for Be, whose charges proved erratic. Moments are Hirshfeld's, and in a host that is otherwise no magnet a small one on the cell alone may be an artefact. atoms_near lists those within 3.6 Å of the guest, by their x, y and z from it in Å. band is at the one k-point, and gives each image's distance of the guest from its start in Å, and its energy in eV. Of the other bands, an unfinished one was usually stopped as too high, so its top is no saddle, and one to no well ends under 0.05 eV below its top. band's_warnings are the program's own codes. estimated_change_at_a_relaxed_volume_eV comes from the pressures and the bulk modulus, and isn't included in any value.", "lab_check": "This sort of host hasn't been checked. In metallic glasses, changes between guests in the main method's mean activation over the host's own atom missed those in measured activation energies of diffusion by 105% of their size.", "known_errors": "Sites differ, and one guest's barriers in one host scatter by a median 60% of their mean. A missed path leaves a barrier too high. Twice as many bowed paths from another seed moved 48 barriers by a mean of 0.000 eV (0.0% of their mean size). Going from the one k-point to the mesh moved 1309 barriers of voids and vacancies by a mean of 0.05 eV (5% of their mean size), and a 3×3×3 mesh then moved 16 voids' barriers by a mean of 0.02 eV (1% of their mean size). VASP's r²SCAN, on the same structures, differed from 23 barriers by a mean of 0.005 eV (0.5% of their mean size). The test of a top's order left 13 voids' barriers unchanged, 12 of them in metallic glasses. Three more, in trial cells of nitrides, gave no comparison, as the repeat found a lower start. No larger cell was tried.", "the_host": {"cells": "3 periodic cells with no surface, chosen from four or five for a low energy and no strong Bragg peak, though so small a cell can be partly ordered or demixed. Learned potentials quenched them from the melt (NEP89, under 1 GPa, at about 2 and 10 K/ps). The learned PET-MAD-S 1.6 annealed each briefly and kept whichever of 580 or more local disturbances, swaps of unlike atoms among them, lowered it, and r²SCAN relaxed it to about zero stress. Such a glass can still settle further, and a deposited film can be more porous, less pure or crystalline.", "atoms_in_a_cell": {"Si": 72, "W": 36}, "in_r²SCAN_without_spin": {"density_g_cm3": 9.02, "one_cell's_rough_bulk_modulus_GPa": 180, "states_at_the_Fermi_level_per_eV_and_atom": 0.32, "mean_Bader_charges_e": {"Si": -0.1, "W": 0.2}}}, "over_the_hops": {"on_W_sites": {"substitution_energy_eV": {"count": 4, "mean": {"r²SCAN": -0.4, "PBEsol": -0.44, "RPBE": -0.38}, "r²SCAN's_range": [-1.29, 0.13], "r²SCAN's_standard_error": 0.33, "methods'_agreement_beyond_0.05_eV": {"on_each_member's_sign": {"agree": 2, "disagree": 0, "too_close_to_tell": 2}, "on_each_pair's_order": {"agree": 5, "disagree": 0, "too_close_to_tell": 1}}}, "binding_to_the_vacancy_eV": {"count": 2, "mean": {"r²SCAN": -0.13, "PBEsol": -0.12, "RPBE": -0.12}, "r²SCAN's_range": [-0.25, -0.01], "r²SCAN's_standard_error": 0.12, "methods'_agreement_beyond_0.05_eV": {"on_each_member's_sign": {"agree": 1, "disagree": 0, "too_close_to_tell": 1}, "on_each_pair's_order": {"agree": 1, "disagree": 0}}}, "barrier_eV": {"count": 3, "mean": {"PBEsol": 0.77, "RPBE": 0.74}, "r²SCAN's_range": [0.44], "r²SCAN's_standard_error": 0.28, "methods'_agreement_beyond_0.05_eV": {"on_each_member's_sign": {"agree": 3, "disagree": 0}, "on_each_pair's_order": {"agree": 3, "disagree": 0}}}, "activation_over_the_host's_own_atom_eV": {"count": 2, "mean": {"PBEsol": -1.43, "RPBE": -1.41}, "r²SCAN's_range": [-2.22], "r²SCAN's_standard_error": 0.63, "methods'_agreement_beyond_0.05_eV": {"on_each_member's_sign": {"agree": 2, "disagree": 0}, "on_each_pair's_order": {"agree": 1, "disagree": 0}}}}}, "hops": [{"hop": 1, "cell": 1, "between_sites_of": "W", "doubts": ["Some of these results are doubtful; see the notes after them."], "barrier_eV": {"r²SCAN": 0.63, "PBEsol": 0.67, "RPBE": 0.67}, "end_over_start_eV": {"r²SCAN": 0.07, "PBEsol": 0.17, "RPBE": 0.18}, "substitution_energy_eV": {"r²SCAN": 0.05, "PBEsol": -0.04, "RPBE": 0.01}, "binding_to_the_vacancy_eV": {"r²SCAN": -0.25, "PBEsol": -0.2, "RPBE": -0.21}, "activation_over_the_host's_own_atom_eV": {"r²SCAN": -2.22, "PBEsol": -2.0, "RPBE": -1.98}, "barrier_of_the_host's_own_atom_eV": {"r²SCAN": 3.1, "PBEsol": 2.87, "RPBE": 2.85}, "vacancy's_formation_energy_with_no_guest_eV": {"PBEsol": 0.67, "RPBE": 0.39}, "log10_of_the_hop's_rate_per_s": {"100 °C": {"r²SCAN": 4.4, "PBEsol": 3.8, "RPBE": 3.9, "spread": 0.6}, "400 °C": {"r²SCAN": 8.5, "PBEsol": 8.1, "RPBE": 8.2, "spread": 0.4}}, "in_r²SCAN": {"with_no_vacancy": {"distance_from_the_site_Å": 0.0, "neighbours": {"Si": {"count": 9, "shortest_Å": 2.58, "mean_Å": 2.67}, "W": {"count": 2, "shortest_Å": 2.9, "mean_Å": 3.16}}, "charge_e": 1.34, "volume_Å³": 12.7, "moment_μB": 0.0}, "at_the_start": {"neighbours": {"Si": {"count": 9, "shortest_Å": 2.59, "mean_Å": 2.67}, "W": {"count": 1, "shortest_Å": 3.46, "mean_Å": 3.46}}, "charge_e": 1.32, "volume_Å³": 13.5, "moment_μB": 0.0, "atoms_near": "Si -0.53 0.49 -2.48; Si -1.31 1.65 1.53; Si -0.60 -2.37 -0.91; Si 2.07 0.74 1.49; Si -2.43 0.61 -0.86; Si 0.59 2.33 -1.17; Si -1.41 -1.17 1.96; Si 1.06 -2.15 1.26; Si 2.47 0.64 -1.34; W -3.00 -1.71 0.12; Si 0.75 -1.53 -3.13"}, "at_the_top": {"neighbours": {"Si": {"count": 10, "shortest_Å": 2.53, "mean_Å": 2.71}, "W": {"count": 1, "shortest_Å": 3.42, "mean_Å": 3.42}}, "charge_e": 1.3, "volume_Å³": 13.3, "moment_μB": 0.0}, "moving_most_across_the_top": "Si, 2.6 Å from the guest", "at_the_end": {"neighbours": {"Si": {"count": 9, "shortest_Å": 2.64, "mean_Å": 2.78}, "W": {"count": 3, "shortest_Å": 3.12, "mean_Å": 3.33}}, "charge_e": 1.43, "volume_Å³": 13.8, "moment_μB": 0.0}, "jump_Å": 2.45, "neighbours_left_behind": 6, "other_atoms_that_moved_over_1_Å": ["Si 1.2", "Si 1.2"], "band": [[0.0, 0.0], [0.1, 0.02], [0.1, 0.13], [0.2, 0.63], [0.2, 0.57], [0.3, 0.61], [0.8, 0.57], [1.7, 0.37], [2.1, 0.18], [2.4, 0.33], [2.5, 0.14]], "moved_with_spin": false, "rise_in_the_cell's_pressure_from_start_to_top_GPa": 0.18, "estimated_change_at_a_relaxed_volume_eV": {"barrier": -0.01}}, "notes_on_the_results": {"doubts": ["The motion across the top is chiefly that of other atoms, so the barrier of the hopping atom's own step may differ."]}}, {"hop": 2, "cell": 1, "between_sites_of": "W", "barrier_eV": {"PBEsol": 1.52, "RPBE": 1.36}, "end_over_start_eV": {"r²SCAN": -1.68, "PBEsol": -1.53, "RPBE": -1.45}, "substitution_energy_eV": {"PBEsol": -0.5, "RPBE": -0.45}, "binding_to_the_vacancy_eV": {"r²SCAN": -0.01, "PBEsol": -0.04, "RPBE": -0.04}, "activation_over_the_host's_own_atom_eV": {"PBEsol": -0.87, "RPBE": -0.84}, "barrier_of_the_host's_own_atom_eV": {"r²SCAN": 2.32, "PBEsol": 2.43, "RPBE": 2.23}, "vacancy's_formation_energy_with_no_guest_eV": {"r²SCAN": 2.34, "PBEsol": 2.19, "RPBE": 1.98}, "log10_of_the_hop's_rate_per_s": {"100 °C": {"r²SCAN": -5.4, "PBEsol": -7.6, "RPBE": -5.5, "spread": 2.2}, "400 °C": {"r²SCAN": 3.0, "PBEsol": 1.8, "RPBE": 3.0, "spread": 1.2}}, "in_r²SCAN": {"with_no_vacancy": {"distance_from_the_site_Å": 0.1, "neighbours": {"Si": {"count": 8, "shortest_Å": 2.58, "mean_Å": 2.72}, "W": {"count": 5, "shortest_Å": 2.75, "mean_Å": 2.92}}, "charge_e": 1.34, "volume_Å³": 12.2, "moment_μB": 0.0}, "at_the_start": {"neighbours": {"Si": {"count": 8, "shortest_Å": 2.59, "mean_Å": 2.72}, "W": {"count": 4, "shortest_Å": 2.74, "mean_Å": 2.89}}, "charge_e": 1.33, "volume_Å³": 12.5, "moment_μB": 0.0, "atoms_near": "Si -0.52 1.88 -1.70; Si -1.23 -0.88 -2.11; Si -0.06 -1.95 1.73; Si 1.49 -1.50 -1.58; Si -0.95 2.33 1.00; W 1.24 1.02 2.22; Si -2.39 -1.34 0.37; W 2.37 -1.44 0.78; Si 1.87 1.01 -1.96; Si 1.60 2.46 0.00; W -2.70 0.98 -0.64; W -1.85 0.22 2.33"}, "at_the_top": {"neighbours": {"Si": {"count": 6, "shortest_Å": 2.5, "mean_Å": 2.78}, "W": {"count": 4, "shortest_Å": 3.0, "mean_Å": 3.16}}, "charge_e": 1.44, "volume_Å³": 14.8, "moment_μB": 0.0, "atoms_near": "Si -0.96 0.69 -2.21; Si 0.59 -0.48 2.41; Si -2.47 -0.18 0.58; Si 2.16 -0.33 -1.46; W 2.82 -0.37 0.96; W -1.53 1.25 2.41; W -2.34 2.05 -0.50; Si -2.32 -1.84 -1.21; Si -0.10 2.93 -1.40; W 1.48 1.97 2.29; Si -0.14 -2.96 1.73; Si -0.55 3.23 1.08"}, "moving_most_across_the_top": "the guest", "at_the_end": {"neighbours": {"Si": {"count": 11, "shortest_Å": 2.56, "mean_Å": 2.75}, "W": {"count": 1, "shortest_Å": 3.33, "mean_Å": 3.33}}, "charge_e": 1.37, "volume_Å³": 13.0, "moment_μB": 0.0}, "jump_Å": 2.96, "neighbours_left_behind": 7, "other_atoms_that_moved_over_1_Å": [], "band": [[0.0, 0.0], [0.1, -0.01], [0.1, 0.45], [0.2, 0.77], [0.2, 0.76], [0.1, -0.02], [0.3, 0.41], [1.2, 1.43], [2.1, 0.41], [2.7], [3.0, -1.51]], "band's_warnings": ["neb_end_point"], "moved_with_spin": false, "rise_in_the_cell's_pressure_from_start_to_top_GPa": 0.29, "estimated_change_at_a_relaxed_volume_eV": {"barrier": -0.01}}}, {"hop": 3, "cell": 2, "between_sites_of": "W", "no_binding": "The guest's places with and without the vacancy are 1.2 Å apart, so the difference between two sites might count as binding.", "doubts": ["At the start, the guest lies over 1 Å from its place in the hop of the host's own atom."], "barrier_eV": {"r²SCAN": 0.44, "PBEsol": 0.13, "RPBE": 0.2}, "end_over_start_eV": {"r²SCAN": 0.15, "PBEsol": -0.13, "RPBE": -0.02}, "substitution_energy_eV": {"r²SCAN": -1.29, "PBEsol": -1.22, "RPBE": -1.15}, "barrier_of_the_host's_own_atom_eV": {"r²SCAN": 1.42, "PBEsol": 1.6, "RPBE": 1.46}, "vacancy's_formation_energy_with_no_guest_eV": {"PBEsol": 1.51, "RPBE": 1.26}, "log10_of_the_hop's_rate_per_s": {"100 °C": {"r²SCAN": 6.9, "PBEsol": 11.1, "RPBE": 10.2, "spread": 4.2}, "400 °C": {"r²SCAN": 9.8, "PBEsol": 12.2, "RPBE": 11.6, "spread": 2.4}}, "in_r²SCAN": {"with_no_vacancy": {"distance_from_the_site_Å": 0.2, "neighbours": {"Si": {"count": 7, "shortest_Å": 2.6, "mean_Å": 2.79}, "W": {"count": 6, "shortest_Å": 2.82, "mean_Å": 3.06}}, "charge_e": 1.48, "volume_Å³": 13.0, "moment_μB": 0.0}, "at_the_start": {"neighbours": {"Si": {"count": 7, "shortest_Å": 2.65, "mean_Å": 2.83}, "W": {"count": 5, "shortest_Å": 3.06, "mean_Å": 3.43}}, "charge_e": 1.52, "volume_Å³": 15.3, "moment_μB": 0.0, "atoms_near": "Si -1.25 -2.24 0.65; Si -0.73 0.48 2.53; Si -2.53 0.87 -0.63; Si 0.38 0.77 -2.62; Si 2.56 0.86 0.87; Si -1.14 2.73 0.22; W 0.83 2.46 1.61; Si 0.59 -2.24 2.22; W -2.89 -0.34 1.52; Si 2.69 -1.55 -1.50; W -2.88 -1.68 -1.28; W 1.82 -0.19 3.08"}, "at_the_top": {"neighbours": {"Si": {"count": 10, "shortest_Å": 2.61, "mean_Å": 2.95}, "W": {"count": 4, "shortest_Å": 3.26, "mean_Å": 3.48}}, "charge_e": 1.55, "volume_Å³": 14.9, "moment_μB": 0.0, "atoms_near": "Si -1.37 -1.69 1.44; Si 0.30 1.55 -2.18; Si 2.18 1.24 1.12; Si -0.86 -2.56 -0.92; Si 2.73 -0.93 -0.65; Si -2.64 1.46 -0.08; Si -0.28 -1.08 -2.83; Si 1.45 -2.66 0.38; W -3.01 -1.08 -0.62; Si 0.69 -1.64 2.74; Si -0.75 1.03 3.01; W -2.08 0.76 -2.43; Si 2.86 1.47 -1.54; W -2.92 0.27 2.06"}, "moving_most_across_the_top": "the guest", "at_the_end": {"neighbours": {"Si": {"count": 9, "shortest_Å": 2.61, "mean_Å": 2.81}, "W": {"count": 3, "shortest_Å": 3.12, "mean_Å": 3.19}}, "charge_e": 1.48, "volume_Å³": 14.1, "moment_μB": 0.0}, "jump_Å": 1.64, "neighbours_left_behind": 7, "other_atoms_that_moved_over_1_Å": [], "band": [[0.0, 0.0], [0.0, 0.08], [0.0, 0.05], [0.1, 0.03], [0.1, 0.12], [0.4, 0.33], [0.9, 0.5], [1.4, 0.43], [1.5, 0.41], [1.6, 0.31], [1.6, 0.28]], "moved_with_spin": false, "rise_in_the_cell's_pressure_from_start_to_top_GPa": -0.38, "estimated_change_at_a_relaxed_volume_eV": {"barrier": 0.0}}}, {"hop": 4, "cell": 3, "between_sites_of": "W", "no_barrier": "Beside this guest, a host atom (Si) moved into the vacancy, so the guest doesn't make this hop.", "no_binding": "The vacancy didn't stay open beside this guest.", "substitution_energy_eV": {"r²SCAN": 0.13, "PBEsol": -0.01, "RPBE": 0.04}, "barrier_of_the_host's_own_atom_eV": {"r²SCAN": 2.56, "PBEsol": 2.48, "RPBE": 2.4}, "vacancy's_formation_energy_with_no_guest_eV": {"r²SCAN": 1.39, "PBEsol": 1.53, "RPBE": 1.28}, "in_r²SCAN": {"with_no_vacancy": {"distance_from_the_site_Å": 0.3, "neighbours": {"Si": {"count": 9, "shortest_Å": 2.58, "mean_Å": 2.72}, "W": {"count": 3, "shortest_Å": 2.97, "mean_Å": 3.16}}, "charge_e": 1.4, "volume_Å³": 12.9, "moment_μB": 0.0}, "at_the_start": {"neighbours": {"Si": {"count": 10, "shortest_Å": 2.61, "mean_Å": 2.79}, "W": {"count": 3, "shortest_Å": 3.1, "mean_Å": 3.31}}, "charge_e": 1.48, "volume_Å³": 13.4, "moment_μB": 0.0}}}], "run_times": ["r²SCAN relaxations and elastic bands in our DFT code, for a hop into a vacancy, 4 runs (107 atoms): 31 to 55 s each on one H200.", "searches for lower electronic states, and single points in r²SCAN, PBEsol and RPBE, in our DFT code, 6 runs (107 to 108 atoms): 21 to 77 s each on one H200.", "a search for paths on the learned potential PET-MAD-S 1.6, 4 runs (107 atoms): 656 to 792 s each on 4 vCPUs (AMD EPYC).", "r²SCAN relaxations and elastic bands in our DFT code, for a hop into a vacancy, 4 runs (107 atoms): 33 to 67 s each on one H100.", "searches for lower electronic states, and single points in r²SCAN, PBEsol and RPBE, in our DFT code, 9 runs (107 to 108 atoms): 26 to 74 s each on one H100.", "r²SCAN relaxations in our DFT code, of a guest on the host's site, 4 runs (108 atoms): 112 to 423 s each on 8 vCPUs (AMD EPYC 9755, Intel Xeon).", "r²SCAN relaxation of an element's crystal in our DFT code, 2 runs (1 to 2 atoms): 9 to 15 s each on 8 vCPUs (AMD EPYC).", "PBEsol relaxation of an element's crystal in our DFT code, 2 runs (1 to 2 atoms): 7 to 10 s each on 8 vCPUs (AMD EPYC).", "RPBE relaxation of an element's crystal in our DFT code, 2 runs (1 to 2 atoms): 8 to 11 s each on 8 vCPUs (AMD EPYC)."]}